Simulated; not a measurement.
{"formula": "Tm2Sn2O7", "space_group": "Fd-3m", "property": "relaxed structure and formation energy", "method": {"name": "r²SCAN", "program": "our DFT code", "known_error": "On compounds of trivalent lanthanides with 4f in the core in our tests, it missed measured volumes by 1.5% and five formation enthalpies by 0.1 eV per atom on average. Its competing phases and elements may have used any of our builds. Put on one zero, their energies agreed within 0.13 meV per atom in nine of ten, but about one magnetic run in fifty ended in another state."}, "notes": ["A learned potential took the relaxation's first steps, and DFT finished it. No distortion of lower symmetry was looked for, except any that an order of spins or orbitals brings, so the crystal may be unstable against one.", "The values with spin–orbit coupling rest on a further run, with no atom moved. All the others leave it out.", "The hull is built from a list of measured and predicted phases of these elements, in the same method. Most of those were relaxed by a learned potential and then loosely by DFT, which in a few left the potential's cell as it was.", "A label such as O1 counts that element's sites, in the structure's order.", "Tm is calculated as trivalent, with its 4f electrons held in the core, so their moment and levels are left out. Its PAW file is pslibrary's, regenerated with an added f projector that was set by agreement with VASP.", "Holding 4f in the core leaves false steps in formation energy from one lanthanide to the next. In our tests against measurement, and relative to La₂O₃, the sesquioxides in plain r²SCAN are bound too weakly by 0.4 eV for each Pr, 0.25 for Nd and 0.1 for Sm, and too strongly by up to 0.1 for Tb to Er and 0.2 for Tm. Gd's and Lu's, with 4f in the valence, are 0.15 and 0.2 too weak on that scale. The steps are smaller in alloys. The energy above the hull mostly cancels these steps. A frozen 4f shell overstates the lanthanides' contraction. In our r²SCAN tests against measured cells, insulators' volumes were typically 2% too large with Pr or Nd and 1 to 2% too small with Dy to Tm, against 0.5% too large with Y, La or Lu. Tm's empty 4f level may really lie below the conduction band, and narrow the gap.", "The gap in r²SCAN is usually too narrow, unless a real 4f level lies inside it.", "Its values with spin–orbit coupling are our DFT code's without it, plus the changes that VASP finds in r²SCAN, since our DFT code can't add it with our PAW files that hold 4f electrons in the core."], "values": {"formation_energy_eV_per_atom": -2.877, "energy_above_hull_meV_per_atom": 0, "band_gap_eV": 3.55, "gap_is_direct": true, "least_direct_gap_eV": 3.55, "density_g_per_cm3": 8.36, "volume_Å3_per_atom": 12.41, "magnetic_order_without_4f_moments": "none", "formation_energy_with_spin_orbit_eV_per_atom": -2.867, "band_gap_with_spin_orbit_eV": 3.54, "least_direct_gap_with_spin_orbit_eV": 3.54, "dimensions_of_bonding": 3, "is_polar": false, "nearest_neighbours_Å": {"Sn–O": 2.04, "Tm–O": 2.23}, "neighbours": {"Tm": "8 O (2 at 2.23 and 6 at 2.45 Å) [distorted TmO₈ cube]", "Sn": "6 O at 2.04 Å [SnO₆ octahedron, angles 80 to 100°]", "O1": "4 Tm at 2.23 Å", "O2": "2 Sn at 2.04 Å (126° apart) and 2 Tm at 2.45 Å"}, "shortest_distances_of_other_pairs_Å": {"Tm–Tm": 3.64, "Tm–Sn": 3.64, "Sn–Sn": 3.64}, "lowest_mixture_of_other_formulas": [{"formula": "SnO2", "space_group": "P4_2/mnm", "share_of_atoms": 0.545, "formation_energy_eV_per_atom": -1.869, "structure_is_from": "the Materials Project"}, {"formula": "Tm2O3", "space_group": "Ia-3", "share_of_atoms": 0.455, "formation_energy_eV_per_atom": -4.015, "structure_is_from": "the Materials Project"}], "energy_above_that_mixture_meV_per_atom": -32}, "structure": {"origin_choice": 2, "cell": {"a": 10.298}, "sites": [["Tm", "16c", 0, 0, 0], ["Sn", "16d", 0.5, 0.5, 0.5], ["O", "8a", 0.125, 0.125, 0.125], ["O", "48f", 0.4096, 0.125, 0.125]], "relaxed_in": "r²SCAN", "before_relaxation": {"source": "a calculated one from the Materials Project", "space_group": "Fd-3m", "origin_choice": 2, "cell": {"a": 10.31}, "sites": [["Tm", "16c", 0, 0, 0], ["Sn", "16d", 0.5, 0.5, 0.5], ["O", "8a", 0.125, 0.125, 0.125], ["O", "48f", 0.4095, 0.125, 0.125]]}}, "notes_on_the_results": {"notes": ["Through its 8 O, Tm shares edges with 6 Tm and 6 Sn. Through its 6 O, Sn shares edges with 6 Tm, and corners with 6 Sn (Sn–O–Sn 126°).", "The formation energy is relative to hcp Tm (taken without spin, though weak 5d moments would lower that metal by about 25 meV per atom in r²SCAN with 4f frozen), grey Sn and O₂ molecules.", "Learned potentials relaxed some other structures of this formula and put them higher, and DFT didn't calculate them. The nearest is in space group C2/m, and is estimated to lie about 160 meV per atom higher.", "The relaxed crystal is itself among the listed phases, one from the Materials Project, and the Materials Project or the COD lists a sample in its space group.", "No moments survive from a start with parallel spins.", "The band gap is direct, at Γ.", "In VASP's r²SCAN, the gap with spin–orbit coupling is 3.54 eV, against 3.56 eV without it."]}, "run_times": {"relaxation_and_ground_state": ["The learned potential PET-OMat, first guess at the structure, which DFT may not use (22 atoms): 7 s on 4 vCPUs (AMD EPYC).", "Our DFT code, r²SCAN single point, 2 runs (22 atoms): 12 s (5×5×5 k-mesh) and 15 s (4×4×4 k-mesh, spin-polarised) on 4 vCPUs (AMD EPYC).", "Our DFT code, r²SCAN relaxation (22 atoms, 4×4×4 k-mesh, 5 steps): 21 s on 4 vCPUs (AMD EPYC).", "Our DFT code, r²SCAN single point with band energies, 2 runs (22 atoms, 4×4×4 k-mesh): 9 s (bands at 2 k-points) and 15 s (bands at 20 k-points) on 4 vCPUs (AMD EPYC)."]}}